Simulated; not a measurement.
{"formula": "YNi2Zn10", "space_group": "Fmmm", "property": "electric field gradients and quadrupole couplings", "method": {"name": "r²SCAN", "program": "our DFT code", "known_error": "In our tests on 74 crystals, 83 quadrupole couplings of various elements lay typically 10% from the measured ones, and within 25% four times in five, though small ones can be far off."}, "notes": ["The gradients are for atoms at rest. Vzz is the tensor's principal value of largest size. A coupling is the size of eQVzz/h, for the isotope's tabulated quadrupole moment Q (Stone, IAEA, INDC(NDS)-0833, 2021). A site's number counts its element's sites in the structure's order.", "The gradient at Ni is less sure than the known error says. In our repeats of gradients over 0.3 × 10²¹ V/m² that passed our other checks, our DFT code's and VASP's sizes differed by over a quarter at 17 of 48 sites of Ni and 12 of 44 of Ir, against 4% of all others."], "caution": "Some of these results are doubtful; see the notes after them.", "values": {"sites": {"Y": {"Vzz_1e21_V_per_m2": -4.65, "asymmetry": 0.24}, "Ni": {"Vzz_1e21_V_per_m2": -1.53, "asymmetry": 0.59, "isotope": "61Ni", "quadrupole_coupling_size_MHz": 5.98, "highest_NQR_line_MHz": 3.16}, "Zn1": {"Vzz_1e21_V_per_m2": 1.99, "asymmetry": 0.35, "Vzz_axis": "along b", "isotope": "67Zn", "quadrupole_coupling_size_MHz": 5.87, "highest_NQR_line_MHz": 1.72}, "Zn2": {"Vzz_1e21_V_per_m2": 3.65, "asymmetry": 0.74, "Vzz_axis": "at 90° to its shortest bond (to Ni)", "isotope": "67Zn", "quadrupole_coupling_size_MHz": 10.8, "highest_NQR_line_MHz": 2.97}, "Zn3": {"Vzz_1e21_V_per_m2": -2.43, "asymmetry": 0.71, "Vzz_axis": "at 29° to its shortest bond (to Ni)", "isotope": "67Zn", "quadrupole_coupling_size_MHz": 7.16, "highest_NQR_line_MHz": 1.98}}}, "structure": {"cell": {"a": 4.97, "b": 12.304, "c": 12.285}, "sites": [["Y", "4a", 0, 0, 0], ["Ni", "8e", 0.25, 0.25, 0], ["Zn", "8d", 0.25, 0, 0.25], ["Zn", "16m", 0, 0.1133, 0.3941], ["Zn", "16m", 0, 0.181, 0.1671]], "relaxed_in": "r²SCAN", "starting_structure": "a calculated one from the Alexandria database"}, "ground_state": {"method": "r²SCAN", "program": "our DFT code", "energy_above_hull_meV_per_atom": 43, "magnetic_order": "none"}, "notes_on_the_results": {"notes": ["At Zn1, a coarser mesh of k-points changes the gradient by 8%.", "At Y and Ni, a coarser mesh of k-points may change the gradient by up to a quarter, or by 0.04 × 10²¹ V/m² where it is small."]}, "run_times": {"this_property": ["Our DFT code, r²SCAN single point with electric field gradients, 2 runs (13 atoms): 14 s (500 k-points) and 23 s (1,215 k-points) on 16 vCPUs (AMD EPYC)."]}}